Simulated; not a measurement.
{"formula": "Y5Ir2Ag", "space_group": "I4/mcm", "property": "optical response and colour of a metal", "method": {"name": "r²SCAN", "program": "dft", "known_error": "In our tests on 21 metals, its reflectance near 633 nm missed the measured one by 4 percentage points in the median, but by 19 to 28 in copper, TiN and AuAl₂, and in an earlier test by 38 in VN."}, "notes": ["The spectrum is that of independent particles, without local fields or spin–orbit coupling. The free electrons' damping isn't calculated, but taken as 0.1 eV. The transitions between bands are smeared by 0.1 eV, and their lifetimes, which would smooth peaks and dips, are left out.", "A reflectance is a flat surface's at normal incidence, and the colour is that of its mirror reflection in daylight. They and ε are means over polarisations. The film is free-standing and has that mean ε, and the sunlight is AM1.5G. The sphere is far smaller than the wavelength, and a value for a range is a mean over photon energy.", "The lowest plasmon is taken as the first energy at which ε₁ rises through zero with an ε₂ under 2, or under 5 if that zero is sharp. The strongest peak of energy loss can lie far higher. Over 8 eV ε₁ often grazes zero, so the plasmon can be many eV wide, and another zero could have counted. Its energy hasn't been tested against measurement."], "values": {"unscreened_plasma_energy_of_free_electrons_eV": 2.22, "least_unscreened_plasma_energy_over_polarisations_eV": 2.02, "polarisation_of_plasmon_and_onset": "across c", "lowest_plasmon_eV": 12.24, "interband_onset_eV": null, "reflectance_percent": {"450 nm": 52, "550 nm": 55, "633 nm": 58, "650 nm": 59}, "permittivity_at_633_nm": {"ε1": -5.4, "ε2": 17}, "interband_ε2": {"0.5 eV": 60, "0.75 eV": 52, "1 eV": 44, "1.25 eV": 36, "1.5 eV": 28, "2 eV": 16, "3 eV": 9.7, "5 eV": 5.1}, "plasmonic_quality_−ε1/ε2_at_633_nm": 0.33, "colour_CIELAB": {"L*": 79, "a*": 2, "b*": 3, "C*": 4}, "sunlight_absorbed_by_an_opaque_piece_percent": 40, "daylight_through_a_10_nm_film_percent": 29, "width_of_hyperbolic_range_eV": 0.0, "absorption_of_a_small_sphere_in_water_um2_per_um3": {"400 to 700 nm": 20, "700 to 1350 nm": 4.7}, "mean_interband_ε2_from_800_to_2500_nm": 43}, "structure": {"cell": {"a": 7.692, "c": 13.513}, "sites": [["Y", "4c", 0, 0, 0], ["Y", "16l", 0.1601, 0.6601, 0.1353], ["Ir", "8h", 0.3597, 0.8597, 0], ["Ag", "4a", 0, 0, 0.25]], "relaxed_in": "r²SCAN", "starting_structure": "a calculated one from the Alexandria database"}, "ground_state": {"method": "r²SCAN", "program": "dft", "energy_above_hull_meV_per_atom": 4, "magnetic_order": "none"}, "notes_on_the_results": {"notes": ["The free electrons' plasma energy is 2.22 eV (2.3 across c and 2.0 along c). The plasmon is given for light polarised across c, where the crystal conducts best. That polarisation's ε₁ first rises through zero at 0.61 eV, but with an ε₂ of 49 that is too damped to count as a plasmon. The lowest zero that is sharp, or has little loss, is the plasmon at 12.24 eV.", "For light polarised across c, the ε₂ of the transitions between bands is already over 1 at 0.3 eV, the lowest energy that is looked at, so no onset is given. A clear window, in which it stays under 1 just above the plasmon, is looked for only where the plasmon lies under 5 eV.", "At 633 nm, by axis, ε is −3.0 + 17i across c and −10 + 16i along c. Depending on the polarisation, it reflects 55% across c and 65% along c, a contrast of 11 points by the unrounded values.", "The absorption of a small sphere of it in water has no strong, clear peak between 0.5 and 5 eV, but rises to 91 μm² per μm³ by 5 eV. The sphere's plasmon needs ε₁ near −3.5 and a small ε₂.", "From 0.89 eV to 1.18 eV, ε₁ is negative for one polarisation and positive for another, and that is the widest of several such stretches. But to count as hyperbolic it has to be larger in size than ε₂ in both, and no such range is 0.05 eV wide. Within that stretch it comes nearest at 1.08 eV, where ε is −5.0 + 38i across c and 7.0 + 49i along c."]}, "run_times": {"this_property": ["r²SCAN single point with independent-particle optics (16 atoms, 144 k-points, 36-point k-mesh for the optics, 291 bands, k·p interpolation between the k-points): 2.2 min on 4 vCPUs (AMD EPYC)."]}}